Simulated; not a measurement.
{"formula": "C8H8FNO2", "space_group": "P2_1/c", "property": "orbital make-up of the electronic states", "method": {"name": "r²SCAN+rVV10, with Löwdin's projections of the states", "program": "our DFT code", "known_error": "In our tests on 61 crystals, our DFT code and VASP agreed within 0.05 eV on a centre and 1 point on a share nine times in ten, but another choice of orbitals often changes a share by 10 to 60% of itself, and typically moves a centre by 0.1 eV, or by 0.3 for an early metal's d and 0.7 for a metal's p."}, "notes": ["Our DFT code projects the states on free atoms' orbitals, made orthogonal by Löwdin's method, and our own script averages over energy, so counts and shares are approximate.", "A shell's centre is the mean energy of the middle 80% of its filled states, over all its element's atoms, and its marks are the means around their 10% and 90% points. Its count includes its share of the bonds, so a formally empty shell has one too.", "What a shell has below the lowest energy that is counted, as in the 2s bands of N, O and F, is left out, so its count can be short.", "Energies are from the valence-band top, and states are counted down to −12 eV. A shell may have gaps between its marks, so its centre is a mean and needn't be a level. Weight in a distant band can pull a mark far out, and the centre too.", "The shares of the highest filled and the lowest empty state are means over any states that are degenerate with them. Those within 0.3 eV can differ, since a flatter band nearby can outweigh that state.", "The rest of the states lies in shells that aren't named, such as most elements' outer s, or in no orbital, as between the atoms.", "The remaining notes are on the crystal's structure and ground state.", "In a crystal of molecules, the gap in r²SCAN+rVV10 was typically 35 to 45% narrower than by G₀W₀ in our tests."], "values": {"filled_shells": {"C 2p": {"electrons_per_atom": 2.6, "centre_eV": -4.62, "lower_mark_eV": -9.0, "upper_mark_eV": -0.6}, "H 1s": {"electrons_per_atom": 0.6, "centre_eV": -5.9, "lower_mark_eV": -9.1, "upper_mark_eV": -2.9}, "O 2p": {"electrons_per_atom": 4.7, "centre_eV": -2.67, "lower_mark_eV": -6.7, "upper_mark_eV": -0.4}, "N 2p": {"electrons_per_atom": 3.9, "centre_eV": -6.85, "lower_mark_eV": -8.7, "upper_mark_eV": -3.6}, "F 2p": {"electrons_per_atom": 5.2, "centre_eV": -5.56, "lower_mark_eV": -8.9, "upper_mark_eV": -2.7}}, "shares_within_0.3_eV_of_the_valence_band_top_percent": {"C 2p": 61, "O 2p": 29, "F 2p": 5, "N 2p": 2, "H 1s": 1, "the rest": 3}, "shares_within_0.3_eV_of_the_conduction_band_bottom_percent": {"C 2p": 87, "O 2p": 2, "H 1s": 2, "the rest": 9}, "shares_of_the_highest_filled_state_percent": {"C 2p": 71, "O 2p": 18, "F 2p": 7, "N 2p": 2, "H 1s": 1, "the rest": 2}, "shares_of_the_lowest_empty_state_percent": {"C 2p": 89, "O 2p": 1, "H 1s": 1, "the rest": 9}}, "structure": {"cell": {"a": 15.44, "b": 4.785, "c": 9.867, "beta": 95.65}, "sites": [["C", "4e", 0.0809, 0.0809, 0.2026], ["C", "4e", 0.1149, 0.6283, 0.6255], ["C", "4e", 0.1356, 0.2327, 0.2956], ["C", "4e", 0.2036, 0.6774, 0.6433], ["C", "4e", 0.2245, 0.1802, 0.3107], ["C", "4e", 0.2603, 0.5283, 0.7348], ["C", "4e", 0.3564, 0.5858, 0.742], ["C", "4e", 0.3965, 0.1071, 0.14], ["H", "4e", 0.0117, 0.1246, 0.1908], ["H", "4e", 0.0743, 0.7444, 0.0539], ["H", "4e", 0.1098, 0.106, 0.8572], ["H", "4e", 0.2661, 0.1981, 0.8835], ["H", "4e", 0.3682, 0.6984, 0.2134], ["H", "4e", 0.3825, 0.6957, 0.9459], ["H", "4e", 0.3946, 0.1558, 0.4196], ["H", "4e", 0.4677, 0.578, 0.8714], ["O", "4e", 0.3824, 0.0399, 0.0164], ["O", "4e", 0.4366, 0.1818, 0.6868], ["N", "4e", 0.4016, 0.5441, 0.8799], ["F", "4e", 0.2364, 0.6182, 0.0694]], "relaxed_in": "r²SCAN+rVV10", "starting_structure": "a measured one from the Crystallography Open Database"}, "ground_state": {"method": "r²SCAN+rVV10", "program": "our DFT code", "energy_above_hull_meV_per_atom": 217, "magnetic_order": "none"}, "run_times": {"this_property": ["Our DFT code, r²SCAN+rVV10 single point with density of states (80 atoms, 54 k-points, 288-point k-mesh for the density of states): 96 s on 16 vCPUs (AMD EPYC)."]}}